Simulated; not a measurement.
{"formula": "(NH4)2FeCl5·H2O", "space_group": "Pnma", "property": "electric field gradients and quadrupole couplings", "method": {"name": "r²SCAN+U+rVV10 (U = 2.5 eV on Fe)", "program": "dft", "known_error": "In our tests on 74 crystals, none a known magnet or with a U, 83 quadrupole couplings lay typically 10% from the measured ones, but small ones can be far off, and in four salts with nearly degenerate d orbitals Fe's Mössbauer splittings were mostly 1.6 to 3 times too large."}, "notes": ["The gradients are for atoms at rest. Vzz is the tensor's principal value of largest size. A coupling is the size of eQVzz/h, for the isotope's tabulated quadrupole moment Q (Stone, IAEA, INDC(NDS)-0833, 2021). A site's number counts its element's sites in the structure's order.", "The gradients are those of the magnetic state, whose order, uneven filling of the orbitals or slight distortion can give a site a gradient or an asymmetry that the structure's symmetry forbids. Where it makes a site's atoms differ, the largest is given. An NQR line leaves out the hyperfine field of that order, which would split it.", "Our tests had no ²H, and no ¹⁴N in a molecule. Where water or a CH₃, NH₃ or NH₄ group turns, a measured coupling is an average, and can be far smaller.", "The remaining notes are on the crystal's structure and ground state.", "In our tests on oxides, the gap in r²SCAN with a U missed measured ones by 0.5 eV on average, and was about as often too wide as too narrow.", "r²SCAN+U+rVV10 can choose the wrong magnetic order, or give one to a crystal that really has none."], "structure": {"cell": {"a": 13.308, "b": 9.951, "c": 6.861}, "sites": [["N", "8d", 0.1387, 0.0076, 0.1706], ["H", "8d", 0.0355, 0.6708, 0.5502], ["H", "8d", 0.1116, 0.581, 0.1144], ["H", "8d", 0.1013, 0.0877, 0.1094], ["H", "8d", 0.1289, 0.4913, 0.3189], ["H", "8d", 0.2142, 0.0163, 0.1423], ["Fe", "4c", 0.1259, 0.25, 0.6771], ["O", "4c", 0.5043, 0.25, 1.0184], ["Cl", "4c", 0.006, 0.25, 0.9532], ["Cl", "4c", 0.2366, 0.25, 0.4172], ["Cl", "4c", 0.2562, 0.25, 0.8988], ["Cl", "8d", 0.1092, 0.0093, 0.6674]], "relaxed_in": "r²SCAN+U+rVV10 (U = 2.5 eV on Fe)", "starting_structure": "a measured one from the Crystallography Open Database"}, "values": {"sites": {"N": {"Vzz_1e21_V_per_m2": 0.176, "asymmetry": 0.48, "isotope": "14N", "quadrupole_coupling_size_MHz": 0.087, "highest_NQR_line_MHz": 0.076}, "H1": {"Vzz_1e21_V_per_m2": 3.78, "asymmetry": 0.13, "isotope": "2H", "quadrupole_coupling_size_MHz": 0.261, "highest_NQR_line_MHz": 0.204}, "H2": {"Vzz_1e21_V_per_m2": 3.0, "asymmetry": 0.01, "isotope": "2H", "quadrupole_coupling_size_MHz": 0.207, "highest_NQR_line_MHz": 0.156}, "H3": {"Vzz_1e21_V_per_m2": 2.97, "asymmetry": 0.01, "isotope": "2H", "quadrupole_coupling_size_MHz": 0.205, "highest_NQR_line_MHz": 0.154}, "H4": {"Vzz_1e21_V_per_m2": 3.07, "asymmetry": 0.0, "isotope": "2H", "quadrupole_coupling_size_MHz": 0.212, "highest_NQR_line_MHz": 0.159}, "H5": {"Vzz_1e21_V_per_m2": 3.04, "asymmetry": 0.01, "isotope": "2H", "quadrupole_coupling_size_MHz": 0.21, "highest_NQR_line_MHz": 0.158}, "Fe": {"Vzz_1e21_V_per_m2": 2.43, "asymmetry": 0.33}, "O": {"Vzz_1e21_V_per_m2": -15.9, "asymmetry": 0.56, "isotope": "17O", "quadrupole_coupling_size_MHz": 9.81, "highest_NQR_line_MHz": 2.79}, "Cl1": {"Vzz_1e21_V_per_m2": 6.76, "asymmetry": 0.06, "Vzz_axis": "towards a neighbouring Fe", "isotope": "35Cl", "quadrupole_coupling_size_MHz": 13.4, "highest_NQR_line_MHz": 6.69}, "Cl2": {"Vzz_1e21_V_per_m2": 10.9, "asymmetry": 0.16, "Vzz_axis": "towards a neighbouring Fe", "isotope": "35Cl", "quadrupole_coupling_size_MHz": 21.5, "highest_NQR_line_MHz": 10.8}, "Cl3": {"Vzz_1e21_V_per_m2": 10.8, "asymmetry": 0.28, "Vzz_axis": "towards a neighbouring Fe", "isotope": "35Cl", "quadrupole_coupling_size_MHz": 21.3, "highest_NQR_line_MHz": 10.8}, "Cl4": {"Vzz_1e21_V_per_m2": 9.45, "asymmetry": 0.06, "Vzz_axis": "towards a neighbouring Fe", "isotope": "35Cl", "quadrupole_coupling_size_MHz": 18.7, "highest_NQR_line_MHz": 9.34}}}, "ground_state": {"method": "r²SCAN+U+rVV10", "program": "dft", "energy_above_hull_meV_per_atom": 0, "magnetic_order": "antiferromagnetic"}, "notes_on_the_results": {"notes": ["By Löwdin's projections, Cl2's p orbital along the axis of Vzz holds 1.75 electrons, and the two across it 1.93 each on average; Cl3's p orbital along the axis of Vzz holds 1.76 electrons, and the two across it 1.93 each on average; Cl4's p orbital along the axis of Vzz holds 1.78 electrons, and the two across it 1.92 each on average. These counts move charge from anions to cations, so they compare only between sites with like neighbours, and to about 0.03 electron. In our tests an imbalance of under 0.2 electron followed the gradient poorly."]}, "run_times": {"this_property": ["r²SCAN+U+rVV10 single point with electric field gradients (76 atoms, 54 k-points, spin-polarised): 5.2 min on 16 vCPUs (Intel Xeon).", "r²SCAN+U+rVV10 single point (76 atoms, 54 k-points, spin-polarised): 5.8 min on 16 vCPUs (Intel Xeon).", "Together these used 2.9 vCPU-hours."]}}